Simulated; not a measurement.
{"formula": "CoFe2O4", "space_group": "Imma", "property": "the elastic constants, and the bulk, shear and Young's moduli", "method": {"name": "small strains, starting from the crystal as relaxed in PBE+D3", "program": "our DFT code", "run_in": "PBE+D3", "as_run": ["Our DFT code strained the relaxed crystal, in PBE+D3."], "by_quantity": ["elastic constant C₁₁, elastic constant C₁₂, elastic constant C₁₃, elastic constant C₃₃, elastic constant C₄₄, elastic constant C₆₆: PBE+D3; in the model cell's axes, which needn't be the real crystal's"], "in_general": "The cell is strained slightly along each independent direction, its atoms are relaxed, and the elastic constants are read from the stresses, in the ground state's own method and magnetic order. The moduli are Hill's means for a dense polycrystal at 0 K. They say how a perfect crystal gives at first, and nothing of when it yields or breaks. Our DFT code, VASP or ABINIT gives the forces and stresses, and our own scripts fit the constants to them. Outside our DFT code they also relax the atoms, and they correct VASP's stress for its cutoff.", "caveats": ["The ground state's runs didn't search the filling of the open d or f shell, so a state of lower energy, perhaps with a gap, may have been missed.", "The real crystal is a cubic spinel that is mostly inverse, with Co and Fe mixed on the octahedral sites. This is an ordered model of the wholly inverse one, in Imma, whose a and b axes lie at 45° to the cube's."]}, "notes": ["Our DFT code strained the relaxed crystal, in PBE+D3."], "caution": "Some of these results are doubtful; see the notes after them.", "structure": {"cell": {"a": 5.904, "b": 5.804, "c": 8.324}, "sites": [["Co", "4a", 0, 0, 0], ["Fe", "4c", 0.25, 0.25, 0.25], ["Fe", "4e", 0, 0.25, 0.622], ["O", "8h", 0, 0.0104, 0.2479], ["O", "8i", 0.2411, 0.25, 0.0053]], "relaxed_in": "PBE+D3", "starting_structure": "a guess, made by putting its elements into the structure of NiFe2O4 from the Materials Project"}, "values": {"bulk_modulus_in_GPa": 176, "shear_modulus_in_GPa": 57, "Young's_modulus_in_GPa": 155}, "notes_on_the_results": {"notes": ["Elastic constants in GPa (atoms relaxed under strains of about 2%, x along a and y in the plane of a and b): C₁₁ = 275, C₁₂ = 126, C₁₃ = 141, C₂₂ = 261, C₂₃ = 142, C₃₃ = 234, C₄₄ = 58.1, C₅₅ = 63.9, C₆₆ = 47.4.", "A polycrystal, by Hill's mean: bulk modulus 176 GPa, shear modulus 57.2 GPa, Young's modulus 155 GPa, Poisson's ratio 0.35."], "on_the_method": {"caveats": ["D3's coefficients change steeply with this crystal's size, which may have given it a false cell, energy, modulus or magnetic order."]}}, "run_times": {"this_calculation": ["Our DFT code, PBE+D3 relaxation in a fixed cell for the elastic constants, 7 runs (14 atoms, 12×12×12 k-mesh, spin-polarised): from 2.2 min (3 steps) to 7.8 min (6 steps) on 16 vCPUs, summing to 39 min."]}}